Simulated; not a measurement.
{"formula": "Ba8Bi3AsBr4", "space_group": "R-3m", "property": "electric field gradients and quadrupole couplings", "method": {"name": "r²SCAN+rVV10", "program": "dft", "known_error": "In our tests on 74 crystals, 83 quadrupole couplings of various elements lay typically 10% from the measured ones, and within 25% four times in five, though small ones can be far off."}, "notes": ["The gradients are for atoms at rest. Vzz is the tensor's principal value of largest size. A coupling is the size of eQVzz/h, for the isotope's tabulated quadrupole moment Q (Stone, IAEA, INDC(NDS)-0833, 2021, and for Bi arXiv:2503.19488). A site's number counts its element's sites in the structure's order. The gradients are calculated with harder PAW data than usual, which can change the gradients at elements other than Bi by about a tenth.", "Spin–orbit coupling is left out, which can move the gradients at and beside Bi. In our tests it moved some heavy elements' by next to nothing, and Bi's in Bi₂Se₃ by over half.", "The remaining notes are on the crystal's structure and ground state.", "The ground state's two gaps alone don't show whether spin–orbit coupling has inverted the bands.", "Without spin–orbit coupling, the gap in r²SCAN+rVV10 of a compound of Pb, Bi or Po can be far wider than the real one, as it is in PbTe and Bi₂Te₃.", "With spin–orbit coupling a gap in r²SCAN+rVV10 is usually too narrow, unless the bands are inverted, so it needn't be nearer the real one than the gap without."], "structure": {"cell": {"a": 9.967, "c": 23.071}, "sites": [["Ba", "6c", 0, 0, 0.2465], ["Ba", "18h", 0.161, 0.839, 0.5776], ["Bi", "9d", 0.5, 0, 0.5], ["As", "3b", 0, 0, 0.5], ["Br", "3a", 0, 0, 0], ["Br", "9e", 0.5, 0, 0]], "relaxed_in": "r²SCAN+rVV10", "starting_structure": "a calculated one from the Alexandria database"}, "values": {"sites": {"Ba1": {"Vzz_1e21_V_per_m2": 5.33, "asymmetry": 0.0, "isotope": "137Ba", "quadrupole_coupling_size_MHz": 30.4, "highest_NQR_line_MHz": 15.2}, "Ba2": {"Vzz_1e21_V_per_m2": 5.1, "asymmetry": 0.11, "isotope": "137Ba", "quadrupole_coupling_size_MHz": 29.1, "highest_NQR_line_MHz": 14.6}, "Bi": {"Vzz_1e21_V_per_m2": 12.8, "asymmetry": 0.23, "Vzz_axis": "along c", "isotope": "209Bi", "quadrupole_coupling_size_MHz": 131, "highest_NQR_line_MHz": 21.7}, "As": {"Vzz_1e21_V_per_m2": 3.78, "asymmetry": 0.0, "isotope": "75As", "quadrupole_coupling_size_MHz": 28.5, "highest_NQR_line_MHz": 14.2}, "Br1": {"Vzz_1e21_V_per_m2": -5.77, "asymmetry": 0.0, "isotope": "79Br", "quadrupole_coupling_size_MHz": 43.0, "highest_NQR_line_MHz": 21.5}, "Br2": {"Vzz_1e21_V_per_m2": -4.41, "asymmetry": 0.46, "isotope": "79Br", "quadrupole_coupling_size_MHz": 32.9, "highest_NQR_line_MHz": 17.0}}}, "ground_state": {"method": "r²SCAN+rVV10", "program": "dft", "energy_above_hull_meV_per_atom": 47, "magnetic_order": "none"}, "notes_on_the_results": {"notes": ["By Löwdin's projections, Bi's p orbital along the axis of Vzz holds 1.34 electrons, and the two across it 1.32 each on average. These counts move charge from anions to cations, so they compare only between sites with like neighbours, and to about 0.03 electron. In our tests an imbalance of under 0.2 electron followed the gradient poorly."]}, "run_times": {"this_property": ["r²SCAN+rVV10 single point with electric field gradients (16 atoms, 4×4×4 k-mesh, 800 eV cutoff): 42 s on 16 vCPUs (Intel Xeon).", "r²SCAN+rVV10 single point (16 atoms, 4×4×4 k-mesh): 91 s on 4 vCPUs (Intel Xeon).", "Together these used 17 vCPU-minutes."]}}